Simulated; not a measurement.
{"formula": "KNaNbOF5", "space_group": "Pna2_1", "property": "dielectric response", "method": {"name": "r²SCAN perturbation theory, at 0 K", "program": "dft", "known_error": "In our tests against measurements, in r²SCAN, electronic permittivities under 5, in transition metals' compounds, were typically 10% off (4 crystals), and static ones under 20 were 4% off (85, mostly measured at room temperature)."}, "notes": ["The indices and the reflectance, at normal incidence, hold well below the gap and above the vibrations, and the polarisability is by Clausius and Mossotti's relation. A single permittivity is a mean over directions, and the single index and the reflectance follow from the mean electronic permittivity. The principal indices are listed lowest first, and the birefringence is their spread.", "Tensors have x along a and y in the plane of a and b, and a Born tensor is that of the atom at its site's listed position, with a row for each direction of the field. An element's sites are numbered in the structure's order.", "The listed frequencies are harmonic, at Γ and transverse, with each degenerate set given once. Stability away from Γ wasn't calculated.", "The static permittivity is for a cell that keeps its shape, so it leaves out any part from a piezoelectric strain.", "The remaining notes are on the crystal's structure and ground state.", "In a wide-gap oxide of Ti, V, Nb, Ta, Mo or W, the gap in r²SCAN is typically 0 to 15% below the measured edge of absorption, by our tests."], "structure": {"cell": {"a": 11.837, "b": 5.884, "c": 8.143}, "sites": [["K", "4a", 0.0402, 0.0331, 0], ["Na", "4a", 0.1374, 0.5508, 0.246], ["Nb", "4a", 0.1519, 0.5412, 0.7394], ["O", "4a", 0.2209, 0.902, 0.199], ["F", "4a", 0.003, 0.2842, 0.2762], ["F", "4a", 0.0467, 0.285, 0.705], ["F", "4a", 0.126, 0.647, 0.5152], ["F", "4a", 0.1396, 0.4641, 0.9727], ["F", "4a", 0.2116, 0.837, 0.8019]], "relaxed_in": "r²SCAN", "starting_structure": "a measured one from the Crystallography Open Database"}, "values": {"static_permittivity": 5.57, "electronic_permittivity": 2.12, "ionic_permittivity": 3.45, "refractive_index": 1.46, "principal_refractive_indices": [1.441, 1.453, 1.479], "birefringence": 0.039, "reflectance_below_the_gap": 0.035, "electronic_polarisability_Å3_per_formula_unit": 9.23, "static_permittivity_tensor": [[5.91, 0, 0], [0, 5.47, 0], [0, 0, 5.35]], "electronic_permittivity_tensor": [[2.19, 0, 0], [0, 2.11, 0], [0, 0, 2.08]], "born_charges_e": [{"site": "K", "mean": 1.22, "tensor": [[1.18, -0.08, -0.05], [-0.03, 1.3, 0.08], [-0.07, 0.04, 1.19]]}, {"site": "Na", "mean": 1.15, "tensor": [[1.21, 0.13, -0.02], [0, 1.06, -0.06], [-0.01, 0.1, 1.18]]}, {"site": "Nb", "mean": 4.49, "tensor": [[4.57, -0.06, -0.03], [-0.14, 4.46, 0.02], [-0.09, -0.04, 4.44]]}, {"site": "O", "mean": -1.42, "tensor": [[-2.13, -0.69, -0.34], [-0.72, -1.23, -0.13], [-0.33, -0.12, -0.9]]}, {"site": "F1", "mean": -1.18, "tensor": [[-1.59, 0.43, -0.07], [0.44, -1.08, 0.09], [-0.1, 0.09, -0.87]]}, {"site": "F2", "mean": -1.09, "tensor": [[-1.21, -0.68, -0.15], [-0.63, -1.33, -0.11], [-0.13, -0.1, -0.72]]}, {"site": "F3", "mean": -1.06, "tensor": [[-0.69, 0.09, -0.24], [0.1, -0.77, 0.4], [-0.23, 0.37, -1.73]]}, {"site": "F4", "mean": -1.07, "tensor": [[-0.6, -0.11, 0.13], [-0.07, -0.74, 0.23], [0.13, 0.27, -1.86]]}, {"site": "F5", "mean": -1.05, "tensor": [[-0.73, -0.37, -0.11], [-0.44, -1.68, -0.32], [-0.09, -0.33, -0.73]]}], "infrared_active_frequencies_cm-1": [49, 53, 63, 64, 77, 80, 86, 86, 91, 91, 92, 98, 104, 106, 110, 118, 119, 131, 134, 135, 136, 145, 146, 148, 157, 159, 164, 165, 169, 172, 175, 177, 187, 196, 199, 204, 204, 209, 220, 222, 238, 242, 251, 251, 254, 261, 267, 271, 273, 281, 282, 284, 285, 296, 300, 306, 308, 321, 322, 326, 376, 379, 404, 489, 501, 503, 536, 540, 545, 549, 554, 572, 584, 588, 595, 916, 922, 925], "permittivity_that_each_adds": [0.04, 0.02, 0.03, 0.0, 0.11, 0.01, 0.01, 0.0, 0.04, 0.04, 0.13, 0.05, 0.21, 0.0, 0.11, 0.12, 0.15, 0.0, 0.04, 0.0, 0.0, 0.05, 0.03, 0.23, 0.11, 0.01, 0.0, 0.03, 0.05, 0.01, 0.02, 0.0, 0.0, 0.01, 0.0, 0.0, 0.01, 0.45, 0.01, 0.01, 0.11, 0.0, 0.01, 0.07, 0.11, 0.01, 0.1, 0.0, 0.03, 0.0, 0.0, 0.01, 0.1, 0.0, 0.01, 0.01, 0.0, 0.01, 0.02, 0.0, 0.0, 0.11, 0.05, 0.0, 0.0, 0.04, 0.2, 0.01, 0.04, 0.11, 0.03, 0.01, 0.0, 0.01, 0.01, 0.0, 0.05, 0.01], "other_optical_frequencies_cm-1": [45, 65, 78, 86, 102, 114, 124, 127, 134, 140, 165, 185, 201, 210, 235, 257, 270, 274, 282, 308, 328, 382, 492, 549, 563, 602, 955], "highest_polar_longitudinal_frequency_cm-1": 959}, "measured": ["Measured on KNaNbOF5 (P4/nmm): highest zone-centre phonon 975 cm⁻¹ (ATR infrared spectroscopy)."], "ground_state": {"method": "r²SCAN", "program": "dft", "energy_above_hull_meV_per_atom": 4, "magnetic_order": "none"}, "notes_on_the_results": {"notes": ["Of the 3.45 that the ions add to the mean permittivity, 0.45 comes from the vibration at 209 cm⁻¹ (kinetic energy 46% Na and 44% F). The lowest vibration that adds 0.1 or more is at 77 cm⁻¹ (46% F and 38% Nb), and adds 0.11. The polar vibrations' mean frequency, weighted by what each adds and taken over inverse squares, is 151 cm⁻¹. That leaves out those under 77 cm⁻¹, which together add only 0.09.", "The lowest optical vibration's kinetic energy is 40% F, 34% Nb and 18% K, and the highest one's 85% O and 14% Nb."]}, "run_times": {"this_property": ["r²SCAN DFPT Γ-point phonons, permittivity and Born charges with their ground state (36 atoms, 16 k-points, further k-points of its own for the field's response): 7 s on one H100 GPU."]}}